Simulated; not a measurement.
{"formula": "La3Sb", "space_group": "Pm-3m", "property": "relaxed structure and formation energy", "method": {"name": "r²SCAN+rVV10", "program": "dft"}, "notes": ["A learned potential took the relaxation's first steps, and DFT finished it. No distortion of lower symmetry was looked for, except any that an order of spins or orbitals brings, so the crystal may be unstable against one.", "The values with spin–orbit coupling rest on a further run, with no atom moved. All the others leave it out.", "The hull is built from a list of measured and predicted phases of these elements, in the same method. Most of those were relaxed by a learned potential and then loosely by DFT, which in a few left the potential's cell as it was.", "The states at the Fermi level are averaged over about 0.1 eV.", "The formation energy is relative to double hcp La and rhombohedral Sb."], "structure": {"cell": {"a": 4.972}, "sites": [["La", "3c", 0, 0.5, 0.5], ["Sb", "1a", 0, 0, 0]], "relaxed_in": "r²SCAN+rVV10", "before_relaxation": {"source": "a calculated one from the Alexandria database", "space_group": "Pm-3m", "cell": {"a": 5.001}, "sites": [["La", "3c", 0, 0.5, 0.5], ["Sb", "1a", 0, 0, 0]]}}, "values": {"formation_energy_eV_per_atom": -0.746, "energy_above_hull_meV_per_atom": 73, "cohesive_energy_eV_per_atom": 4.62, "band_gap_eV": 0.0, "states_at_fermi_level_per_eV_per_atom": 1.11, "unenhanced_sommerfeld_coefficient_mJ_per_K2_per_mol_of_atoms": 2.62, "density_g_per_cm3": 7.28, "volume_Å3_per_atom": 30.73, "magnetic_order": "none", "formation_energy_with_spin_orbit_eV_per_atom": -0.743, "band_gap_with_spin_orbit_eV": 0.0, "states_at_fermi_level_with_spin_orbit_per_eV_per_atom": 1.11, "dimensions_of_bonding": 3, "is_polar": false, "nearest_neighbours_Å": {"La–La": 3.52, "La–Sb": 3.52}, "neighbours": {"La": "8 La at 3.52 Å and 4 Sb at 3.52 Å [cuboctahedron]", "Sb": "12 La at 3.52 Å [cuboctahedron]"}, "lowest_mixture_of_other_formulas": [{"formula": "La2Sb", "space_group": "I4/mmm", "share_of_atoms": 0.75, "formation_energy_eV_per_atom": -1.091, "structure_is_from": "the Materials Project"}, {"formula": "La", "share_of_atoms": 0.25}], "energy_above_that_mixture_meV_per_atom": 73}, "notes_on_the_results": {"notes": ["Another structure of this formula, one built by analogy with a form of Y₃Sb, in space group P4_2/n, lies 45 meV per atom below the crystal. That structure has a formation energy of −0.791 eV per atom and 34.3 Å³ per atom, and is listed with 32 atoms in its primitive cell. On its own mesh of k-points, that structure's gap is zero in r²SCAN+rVV10 (a full calculation may find another magnetic order, and a gap that differs by about 1 eV).", "No lower state came from starting with parallel or opposed spins. The first, coarse run had moments, which died in the relaxation."], "on_the_method": {"known_error": "On compounds with a large volume per atom in our tests, it missed measured formation enthalpies by 0.06 eV per atom and volumes by 1.7% on average. Its competing phases and elements may have used any of our builds. Put on one zero, their energies agreed within 0.13 meV per atom in nine of ten, but about one magnetic run in fifty ended in another state."}}, "run_times": {"relaxation_and_ground_state": ["The learned potential PET-MAD, first guess at the structure, which DFT may not use (4 atoms): 9 s on 4 vCPUs (Intel Xeon).", "r²SCAN+rVV10 single point, 13 runs: from 7 s (4 atoms, 256 k-points, light settings) to 44 s (8 atoms, 128 k-points, spin-polarised, light settings) on 4 vCPUs (Intel Xeon), summing to 4.4 min.", "r²SCAN+rVV10 relaxation, 2 runs (4 atoms, 4 steps): 3 s (2,048 k-points) and 7 s (500 k-points, spin-polarised) on 16 vCPUs.", "r²SCAN+rVV10 single point with band energies (4 atoms, 500 k-points, bands at 100 k-points): 13 s on 4 vCPUs (Intel Xeon).", "r²SCAN+rVV10 single point with density of states (4 atoms, 1,024 k-points): 16 s on 4 vCPUs (Intel Xeon).", "r²SCAN+rVV10+SOC single point with density of states (4 atoms, 1,024 k-points): 11 s on 16 vCPUs (Intel Xeon).", "Together these used 26 vCPU-minutes."]}}